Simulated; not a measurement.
{"formula": "Rb3Ce2NpS6", "space_group": "C2/m", "property": "band gap", "method": {"name": "HSE06, without phonons or spin–orbit coupling", "program": "dft", "known_error": "We have no test on such magnets, and in our tests on four magnetic dioxides of actinides HSE06 missed the measured gap by 0.3 eV on average."}, "notes": ["The least direct gap is taken within one spin.", "Spin–orbit coupling, which is left out, splits a partly filled f shell, and may change this gap markedly.", "Coordinates of k are in the reciprocal axes of the conventional cell.", "The remaining notes are on the crystal's structure and ground state.", "r²SCAN leaves the 4f electron of trivalent Ce at the Fermi level, which can make an insulator a metal. A partly filled 4f shell has several states in r²SCAN, and a calculation can end in one that is up to 0.1 eV per atom above the lowest.", "A partly filled 5f shell has several states in r²SCAN, and a calculation can end in one that is up to 0.1 eV per atom above the lowest, with another gap and another ranking of the magnetic orders.", "The ground state's moments on neptunium are the spins alone, without the orbital moments that spin–orbit coupling brings. The real moments on neptunium, and their order, may be quite different, or they may vanish.", "r²SCAN puts the filled 5f levels of neptunium too high and the empty ones too low, so the real gap may be much wider than r²SCAN's.", "r²SCAN+rVV10 can choose the wrong magnetic order, or give one to a crystal that really has none."], "caution": "The crystal's structure or ground state is in some doubt; see the notes after the results.", "structure": {"cell": {"a": 7.308, "b": 12.658, "c": 7.982, "beta": 107.72}, "sites": [["Rb", "2a", 0, 0, 0], ["Rb", "4g", 0, 0.3323, 0], ["Ce", "4h", 0, 0.1662, 0.5], ["Np", "2d", 0, 0.5, 0.5], ["S", "4i", 0.2366, 0, 0.699], ["S", "8j", 0.2314, 0.3353, 0.6985]], "relaxed_in": "r²SCAN+rVV10", "starting_structure": "a calculated one from the Alexandria database"}, "values": {"band_gap_eV": 2.07, "gap_type": "indirect", "valence_top_at": "Γ", "conduction_bottom_at": "zone-boundary point k = (0, 1, 0)", "least_direct_gap_eV": 2.16, "least_direct_gap_at": "zone-boundary point k = (0, 1, 0)", "band_gap_with_spin_orbit_eV": null}, "ground_state": {"method": "r²SCAN+rVV10", "program": "dft", "energy_above_hull_meV_per_atom": 0, "band_gap_eV": 0.67, "band_gap_with_spin_orbit_eV": 0.65, "magnetic_order": "ferromagnetic", "kind_of_order_is_decided_in_this_method": false}, "notes_on_the_results": {"notes": ["Both edges belong to the majority spin.", "HSE06 with spin–orbit coupling isn't set up here for magnets. The change that the coupling makes in r²SCAN+rVV10 would leave a gap of 2.04 eV, but what it does to this partly filled shell there needn't hold in HSE06.", "The remaining notes are on the crystal's structure and ground state.", "The magnetic order is undecided, since the runs disagree on how the lowest states rank.", "The magnetic order is in doubt, since the runs that ranked the orders may have filled the orbitals differently."]}, "run_times": {"this_property": ["HSE06 single point with band energies, 2 runs (12 atoms, 3×3×3 k-mesh, bands at 5 k-points, spin-polarised): 7.7 to 11 min each on 16 vCPUs (Intel Xeon).", "PBEsol+U single point, with its SCF unconverged (12 atoms, 8 k-points, spin-polarised): 89 s on 4 vCPUs (Intel Xeon).", "PBEsol+U single point, 2 runs (12 atoms, 8 k-points, spin-polarised): 19 s to 2.5 min each on 4 vCPUs (Intel Xeon).", "PBEsol+U search for the lowest filling of the orbitals (12 atoms, 8 k-points, spin-polarised, light settings): 68 s on 4 vCPUs (Intel Xeon).", "Together these used 5.3 vCPU-hours."]}}